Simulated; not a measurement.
{"formula": "CsNi2S3", "space_group": "P-3m1", "property": "spin–orbit splittings at the band edges", "method": {"name": "r²SCAN with spin–orbit coupling", "program": "dft", "known_error": "In our tests on 11 semiconductors with no atom heavier than tellurium, r²SCAN's split-off energies were typically 5% under the measured ones (in Carrier and Wei, arXiv:cond-mat/0403409), while its gaps are usually too narrow, and its spin splittings have had only one test against measurement (Sakano et al., arXiv:1205.3005)."}, "notes": ["The bands, and so the gap, were made self-consistent with spin–orbit coupling, with no atom moved.", "The crystal has an inversion, which with time reversal keeps every level twofold, so no band's spins are split."], "values": {"r²SCAN_gap_without_the_coupling_eV": 0.78, "r²SCAN_gap_with_the_coupling_eV": 0.72, "valence_top_at": "A", "conduction_bottom_at": "M", "valence_spin_splitting_meV": 0, "valence_spin_splitting_coefficient_α_eV_Å": 0, "conduction_spin_splitting_meV": 0, "conduction_spin_splitting_coefficient_α_eV_Å": 0}, "structure": {"cell": {"a": 6.648, "c": 7.209}, "sites": [["Cs", "2d", "1/3", "2/3", 0.4067], ["Ni", "1a", 0, 0, 0], ["Ni", "3e", 0.5, 0, 0], ["S", "6i", 0.1712, 0.8288, 0.8454]], "relaxed_in": "r²SCAN", "starting_structure": "a calculated one from the Alexandria database"}, "ground_state": {"method": "r²SCAN", "program": "dft", "energy_above_hull_meV_per_atom": 17, "magnetic_order": "none"}, "notes_on_the_results": {"notes": ["Without the coupling, neither edge is a threefold level that lies clear of the other bands, so no split-off energy is given.", "The remaining notes are on the crystal's structure and ground state.", "At its size, the gap in r²SCAN is typically 20 to 40% too narrow, by our tests, and can be under half the real one."]}, "run_times": {"this_property": ["r²SCAN+SOC single point with band energies (12 atoms, 4×4×4 k-mesh, with a search for the band edges over many further k-points): 16 s on 16 vCPUs (Intel Xeon)."]}}